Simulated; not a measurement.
{"formula": "Sc2Nb", "space_group": "C2/m", "property": "surface energy and work function", "of": {"face": "(1 0 0)", "termination": "Sc, with ScNb at 0.28 Å beneath it as cut"}, "method": {"name": "r²SCAN on a slab", "program": "dft", "known_error": "In our r²SCAN tests, work functions were 0.2 eV too low on average and up to 0.7 (37 faces of 16 crystals), and five elements' mean surface energies within 21% of measurement; compounds' are untested."}, "notes": ["The surface stress is rough: in our test on one face of a metal, it went from 0.8 to 1.9 N/m with the mesh and the thickness.", "The cut breaks 22.5 Sc–Nb (3.08 to 3.13 Å) and 15.0 Sc–Sc (3.11 to 3.25 Å) bonds per nm², for the two new faces together.", "The slab is bare and stoichiometric. A learned potential (PET-OMat) chose its cut and starting positions, from which r²SCAN relaxed it. A reconstruction may have been missed, and no other thickness was tried."], "structure": {"cell": {"a": 11.665, "b": 3.088, "c": 8.626, "beta": 122.25}, "sites": [["Sc", "4i", 0.1153, 0, 0.3412], ["Sc", "4i", 0.3555, 0, 0.9766], ["Nb", "4i", 0.3832, 0, 0.3397]], "relaxed_in": "r²SCAN", "starting_structure": "a calculated one from the Open Quantum Materials Database", "slab": {"atoms": 18, "thickness_A": 14.8, "surface_cell": {"a": 3.09, "b": 8.63, "gamma": 90.0}}}, "values": {"surface_energy_J_per_m2": 1.61, "work_function_eV": 3.78, "tensile_surface_stress_averaged_over_directions_N_per_m": 0.8, "outer_atoms_move_out_from_slab_middle_A": {"Sc": 0.02}}, "ground_state": {"method": "r²SCAN", "program": "dft", "energy_above_hull_meV_per_atom": 80, "magnetic_order": "none"}, "notes_on_the_results": {"notes": ["Another cut of this face gives 1.76 J/m²."]}, "run_times": {"this_property": ["The learned potential PET-OMat, first guess at the structure, which DFT may not use (6 atoms): 12 s on 4 vCPUs (AMD EPYC).", "The learned potential PET-OMat, screening and relaxations of candidate slabs, 3 runs (at most 112 atoms): from 63 s (1 face) to 4.3 min (14 faces) on 16 vCPUs (AMD EPYC), summing to 6.4 min.", "r²SCAN relaxation in a fixed cell, 2 runs (cell with vacuum): 90 s (12 atoms, 72 k-points, 4 steps) and 11 min (18 atoms, 60 k-points, 6 steps) on 4 vCPUs.", "r²SCAN relaxation in a fixed cell, 3 runs (cell with vacuum): from 21 s (12 atoms, 72 k-points, 6 steps) to 70 s (18 atoms, 60 k-points, 7 steps) on 16 vCPUs (AMD EPYC), summing to 1.9 min.", "r²SCAN single point, 4 runs: from 44 s (6 atoms, 1,458 k-points) to 4.2 min (12 atoms, 162 k-points, cell with vacuum) on 4 vCPUs, summing to 10 min.", "r²SCAN single point, 4 runs: from 22 s (6 atoms, 1,764 k-points) to 47 s (18 atoms, 126 k-points, cell with vacuum) on 16 vCPUs (AMD EPYC), summing to 2.2 min.", "Together these used 4.4 vCPU-hours.", "These runs were for 5 cuts of its faces together."]}}